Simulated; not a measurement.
{"formula": "HoTe3", "space_group": "Cmcm", "property": "Bader charges", "method": {"name": "r²SCAN+rVV10, with Bader's analysis of the density", "program": "our DFT code", "known_error": "In our tests on ten compounds of lanthanides with 4f in the core, our DFT code's charge on the lanthanide was 0.03 to 0.08 e higher than VASP's, and no other element's differed by more."}, "notes": ["Sites are numbered by element in the order of the structure's list, and are given only where an element's atoms differ by 0.05 e or more.", "A Bader charge is not an oxidation state: in a salt it's usually smaller, and in an alloy it also counts how the atoms share the space.", "Our own script averages the atoms' charges, and gives any maximum of the density on a bond between two like atoms of a non-metal or metalloid to those atoms.", "Electrons between the atoms, as in an electride, count as an atom's unless the density has a maximum there.", "The values leave out spin–orbit coupling.", "The remaining notes are on the crystal's structure and ground state.", "Ho is calculated as trivalent, with its 4f electrons held in the core, so their moment and levels are left out. Its PAW file is pslibrary's, regenerated with an added f projector that was set by agreement with VASP.", "The ground state's values with spin–orbit coupling are our DFT code's without it, plus the changes that VASP finds in r²SCAN, since our DFT code can't add it with our PAW files that hold 4f electrons in the core."], "structure": {"cell": {"a": 4.255, "b": 25.567, "c": 4.351}, "sites": [["Ho", "4c", 0, 0.1703, 0.25], ["Te", "4c", 0, 0.2941, 0.25], ["Te", "4c", 0, 0.5731, 0.25], ["Te", "4c", 0, 0.9267, 0.25]], "relaxed_in": "r²SCAN+rVV10", "starting_structure": "a measured one from the Crystallography Open Database"}, "values": {"mean_charges_e": {"Ho": 1.74, "Te": -0.58}, "charges_of_unlike_sites_e": {"Te1": -1.15, "Te2": -0.3, "Te3": -0.29}, "mean_basin_volumes_Å3": {"Ho": 17.0, "Te": 33.8}}, "ground_state": {"method": "r²SCAN+rVV10", "program": "our DFT code", "energy_above_hull_meV_per_atom": 0, "magnetic_order_without_4f_moments": "none"}, "run_times": {"this_property": ["Our DFT code, r²SCAN+rVV10 single point with Bader charges (8 atoms, 480 k-points): 15 s on 16 vCPUs (AMD EPYC)."]}}